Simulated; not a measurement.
{"material": "amorphous Si₅₈B₄₂ oxynitride with 18% N", "nominal_atomic_percent": {"B": 15.9, "N": 11.19, "O": 50.97, "Si": 21.95}, "how_its_cells_were_made": "The learned potential PET-MAD-S 1.6 cooled 6 melts of about 99 atoms (starting temperature 3700 to 4400 K) at 100 to 120 K/ps, with its pressure corrected to DFT's, to 45% of their starting temperature, and then to 300 K in a few ps. VASP, in r²SCAN+rVV10 without spin, then relaxed each glass's atoms and volume at 0 K. Springs kept the hot anions from pairing. So fast a quench leaves more disorder than a real glass has, and the composition may really crystallise or unmix.", "caution": "Some of these results are doubtful; see the notes after them.", "cell": "Number 2 of 6. One cell's values scatter about the glass's.", "atoms_in_the_cell": {"B": 17, "N": 11, "O": 51, "Si": 21}, "structure": {"method": "A learned potential's quench, last relaxed in r²SCAN+rVV10 by our DFT code.", "cubic_cell_side_angstrom": 10.833, "positions_angstrom": {"B": [[7.03, 7.17, 0.1], [9.68, 8.64, 4.53], [9.85, 9.12, 0.33], [5.97, 8.8, 6.29], [3.95, 0.76, 4.17], [6.67, 0.94, 9.39], [5.24, 8.6, 10.82], [5.78, 3.16, 4.12], [1.46, 3.19, 1.49], [9.66, 3.98, 6.31], [6.97, 9.1, 1.67], [8.0, 10.6, 0.33], [10.08, 4.72, 2.84], [7.12, 8.55, 4.09], [0.12, 9.64, 2.67], [4.85, 5.24, 3.2], [10.05, 8.89, 7.16]], "N": [[10.83, 8.55, 3.62], [4.54, 9.01, 9.61], [2.42, 4.02, 5.28], [4.24, 8.58, 1.09], [9.0, 4.49, 2.2], [10.24, 8.34, 5.86], [6.39, 8.53, 2.86], [6.63, 8.51, 0.36], [0.04, 8.44, 8.31], [4.57, 8.56, 6.57], [5.14, 3.83, 2.96]], "O": [[4.41, 10.37, 4.56], [2.59, 3.13, 2.27], [10.48, 9.62, 1.42], [6.71, 4.3, 0.43], [3.11, 1.38, 5.04], [0.39, 5.84, 9.64], [0.38, 4.89, 3.47], [10.75, 4.75, 6.04], [9.21, 9.94, 7.38], [0.78, 0.28, 8.85], [4.36, 1.3, 2.98], [4.52, 5.61, 4.48], [4.92, 6.23, 2.26], [7.0, 4.54, 8.64], [2.12, 9.12, 5.38], [8.99, 6.44, 8.58], [3.38, 6.94, 8.47], [9.05, 4.44, 10.27], [2.87, 1.93, 9.22], [7.51, 0.92, 8.32], [6.66, 9.74, 6.98], [5.19, 3.28, 5.35], [1.52, 6.61, 5.08], [3.44, 0.21, 0.2], [9.24, 3.94, 7.6], [1.47, 2.0, 6.97], [1.42, 4.08, 0.46], [2.56, 9.44, 7.97], [6.26, 6.56, 9.98], [7.75, 10.2, 1.65], [4.53, 4.72, 9.63], [9.01, 3.3, 5.33], [0.43, 2.93, 9.21], [0.39, 2.39, 1.84], [0.68, 2.19, 4.5], [0.67, 0.0, 3.09], [4.29, 5.0, 7.04], [8.08, 0.84, 5.74], [3.82, 8.06, 3.81], [2.24, 4.56, 8.65], [7.13, 0.67, 10.66], [6.49, 8.12, 5.22], [8.44, 8.94, 4.11], [7.98, 6.51, 0.81], [9.02, 10.0, 10.49], [6.93, 2.45, 3.96], [4.44, 2.51, 0.56], [9.3, 1.45, 3.47], [5.35, 1.27, 9.26], [1.77, 9.12, 10.38], [10.07, 7.86, 10.73]], "Si": [[3.86, 8.47, 8.14], [4.05, 1.48, 10.21], [1.94, 2.37, 5.47], [4.8, 7.86, 2.55], [4.08, 4.47, 5.55], [3.31, 9.45, 10.79], [8.22, 4.88, 0.8], [4.15, 2.71, 2.14], [0.06, 1.5, 3.18], [0.91, 8.12, 5.01], [10.3, 7.13, 9.29], [1.39, 1.77, 8.56], [8.6, 4.84, 8.75], [1.09, 5.06, 4.98], [6.08, 4.94, 9.91], [3.6, 5.35, 8.45], [3.72, 9.01, 5.12], [1.05, 4.36, 9.73], [1.23, 9.55, 8.88], [8.32, 2.0, 4.65], [7.88, 10.79, 7.08]]}}, "density": {"method": "The volume that VASP's r²SCAN+rVV10 gave after the learned potential's quench.", "known_error": "It was 4% from the measured density (root mean square) in 45 oxide glasses and dense films.", "g_per_cm3": 2.28}, "thermal_conductivity": {"method": "Calculated by the harmonic theory of Allen and Feldman, in r²SCAN+rVV10 without spin, by our plane-wave PAW DFT code. That relaxed the cell's atoms again at its volume, to 0.003 eV/Å, and found its force constants by perturbation theory, at 500 eV and Γ. They were interpolated to 4×4×4 wavevectors, with the long-ranged forces of the Born charges. A mode's diffusivity sums its couplings to the others by the heat flux, and we gave that sum's delta function a Gaussian's standard deviation of 1.8 meV, which is four spacings of the lower half of the modes. The modes have Bose–Einstein statistics, and the structure is frozen at every temperature. Anharmonicity, the long free paths of sound waves, any electrons' heat and a film's interfaces are left out.", "known_error": "It usually reads low, and it failed its check on films. For about 55 bulk oxide glasses at room temperature, it gave a median 0.8 of the measured value, and 0.65 to 1.1 for eight in ten. About a quarter of those were measured as diffusivities, which we multiplied by our own heat capacities. For 19 oxide and nitride films the median was 0.8 too, but that range was 0.5 to 1.6, and it predicted the changes between one laboratory's films no better than assuming none. In–Zn and In–Ga–Zn oxides read 0.45 to 0.75, and no oxide of Hf or Zr could be checked. Other temperatures are nearly unchecked, and the cold values can be much lower still, as Si₃N₄'s was at 100 K.", "at_300_k_w_per_m_k": 0.887, "along_x_y_and_z_at_300_k_w_per_m_k": [0.882, 0.803, 0.976], "by_temperature_w_per_m_k": {"100 K": 0.414, "150 K": 0.586, "200 K": 0.714, "250 K": 0.811, "300 K": 0.887, "400 K": 0.996, "500 K": 1.07, "600 K": 1.12}}, "dielectric_response": {"method": "Perturbation theory in r²SCAN+rVV10 by our DFT code, on a shifted 2×2×2 mesh, with the ions' part from the harmonic modes at Γ. One soft mode can dominate that part in a cell.", "known_error": "These weren't themselves checked against measurements. In 356 oxide cells both constants were a median 2% above those of a method in VASP, whose static constant erred by about 25% against measured oxides. That one was 1.6 to 1.8 times too high for five of nine films with much La or Zr, and only 0.4 to 0.6 of the four highest measured constants, those of Nb₂O₅, SrTa₂O₆, LaLuO₃ and a bismuth borate.", "electronic_dielectric_constant": 2.45, "static_dielectric_constant": 4.27, "mean_born_charges_e": {"B": 2.17, "N": -1.92, "O": -1.67, "Si": 3.31}}, "notes_on_the_results": {"caution": ["In this cell, as last relaxed in r²SCAN+rVV10 by our DFT code, boron has only two neighbours within 2 Å at 1 of 17 sites. The learned potential's fast quench often leaves such atoms, which a real glass needn't have. In r²SCAN+rVV10, cells with them typically have a harmonic mode at 1,800 to 2,100 cm⁻¹, which cells without them lack."]}, "run_times": ["r²SCAN+rVV10 relaxation, perturbation theory with a field and Allen–Feldman sums in our DFT code (100 atoms): 380 s on 16 vCPUs (AMD EPYC)."]}